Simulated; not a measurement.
{"material": "K on InAlP₂(001)", "family": "semiconductors under one contact", "design": {"semiconductor": "InAlP2", "face": "(001)", "contact": "K"}, "name": "K on InAlP₂(001)", "semiconductor": "InAlP2", "semiconductor_face": "(001)", "contact": "K", "contact_structure": "bcc", "contact_space_group": "Im-3m", "spin": "none, so any magnetic order is left out", "terminating_element": null, "segregated_element": null, "method": "Periodic cells of alternating semiconductor and contact, each with two interfaces and its own orientation of the contact, which takes the strain. The learned potential PET-MAD chose each cell's endings and arrangement. Our DFT code then relaxed all but the semiconductor's middle in r²SCAN (PAW, 480 eV). A barrier joins r²SCAN's Fermi level to the bulk's HSE06 band edges through the electrostatic potential in that middle, with spin–orbit coupling in the valence edge. It and the interface energy are means of the cell's two interfaces. The interface energy is against the bulk semiconductor and the strained contact, whose strain energy is the learned potential's, at the chemical potentials given, which are in the middle of any range that is left free, and against the pure element for any added atoms. That with no reservoir has each cell at the potentials that favour it least, of those that the two crystals allow with the difference between the two mixed elements held as given. A relaxation has settled once its forces are under 0.12 eV/Å and the next step promises under 0.03 eV, or once they are under 0.35 eV/Å and two steps have gained under 0.03 eV.", "check_against_measurements": {"summary": "The calculated electron barriers were compared with 84 published values, for cleanly laid metals and a few silicides on 16 semiconductors, and their difference between two semiconductors under one contact was 0.42 eV off (root mean square), or 0.38 eV without two partly finished cases. Diamond, SiC, GaN and ZnO were then set aside, as their barriers had been 0.6 to 1.2 eV off in separate checks of changing the contact, and on the other eleven it was 0.30 eV off, against 0.58 eV for predicting none, with barriers that were 0.16 eV too low on average, and nearly 0.4 eV on ZnS, ZnTe and CdTe. The difference between two contacts on one III–V crystal was worse than predicting none, and so was that between two nitrides or other such compounds on Si or Ge. On Ge, counting a later comparison, six of the seven contacts that were calculated under 0.35 eV measure 0.49 to 0.60. The ordered alloys, InAs, GaSb, AlSb, AlP, BP, BAs, BeTe, CdSe, the polar faces of CdS, compound contacts on any of these but Si and Ge, hole barriers, interface energies and the effect of changing the face are unchecked.", "properties": {"electron barrier": {"bar": "missed, with an error in a change of 0.42 eV, against a bar of 0.40 and 1.50 for predicting no change, once two partly finished cases are counted", "least_change_taken_as_resolved": "0.45 eV"}}, "failed": {"a barrier's change between two contacts on one III–V crystal": "an error in a change of 0.22 eV, against a bar of 0.40 and 0.17 for predicting no change", "a barrier's change between two nitrides or other such compounds on Si or Ge": "an error in a change of 0.36 eV, against a bar of 0.40 and 0.26 for predicting no change"}}, "notes": ["every interface is clean and at 0 K; the search lets the outer 3 to 4 Å of each crystal mix, which for a reactive metal can take up most or all of the contact, as that may be only 11 Å thick", "the search is short and can miss the lowest arrangement, and the barriers have no image lowering or band bending", "the k-mesh is shifted to leave out the zone's centre, so states at a band's very edge aren't sampled; a negative barrier means that the Fermi level lies in the band, and its size is rough", "VASP supplied the band edges' small steps from the k-mesh to the true extrema, and the spin–orbit shift", "the two mixed elements' chemical potentials differ as the energies of formation of InP and AlP do, or as nearly as the contact allows", "InAlP₂ is an ordered crystal, which stands for the alloy with equal parts"], "caution": "Some of these results are doubtful; see the notes after them.", "electron_barrier_eV": null, "hole_barrier_eV": null, "hse06_band_gap_eV": 2.23, "interface_energy_J_per_m2": null, "interface_energy_with_no_reservoir_J_per_m2": null, "values_are": "means over the cells", "cells_without_a_result": 0, "barrier_standard_error_eV": null, "barrier_standard_error_is": "from the difference between a cell's two interfaces", "chemical_potentials_against_the_elements_eV": {"In": -0.36, "Al": -1.1, "P": -0.36, "K": 0.0}, "cells": [{"contact_face": "(310)", "contact_strains_percent": [6.2, 0.8], "area_angstrom2": 48.3, "formula": "Al12In12K6P27", "electron_barrier_eV": null, "hole_barrier_eV": null, "interface_energy_J_per_m2": null, "rough_electron_barriers_at_the_semiconductors_upper_and_lower_faces_from_the_field_in_its_middle_eV": null, "k_mesh": [6, 4, 1], "largest_force_eV_per_angstrom": 0.03, "relaxation_settled": true, "thickest_mixed_layer_angstrom": 0.0, "contact_atoms": 6, "contact_atoms_over_3.6_angstrom_from_the_semiconductors": 0, "structure_from_the_learned_potential": {"lattice_angstrom": [[4.012, 4.012, 0.0], [-8.024, 4.012, 0.0], [-5.924, 1.867, 28.057]], "species": ["K", "K", "P", "P", "P", "In", "In", "In", "P", "P", "P", "Al", "Al", "Al", "P", "P", "P", "In", "In", "In", "P", "P", "P", "Al", "Al", "Al", "P", "P", "P", "In", "In", "In", "P", "P", "P", "Al", "Al", "Al", "P", "P", "P", "In", "In", "In", "P", "P", "P", "Al", "Al", "Al", "P", "P", "P", "K", "K", "K", "K"], "cartesian_positions_angstrom": [[-0.308, 1.469, -12.865], [-3.994, 6.087, -12.551], [-5.979, 4.042, -11.512], [1.139, 3.977, -11.408], [-1.167, 4.018, -11.417], [-1.874, 6.099, -9.857], [1.882, 1.943, -9.835], [-2.011, 2.004, -9.797], [-4.004, 6.03, -8.424], [-0.031, 1.959, -8.234], [-3.986, 2.062, -8.235], [-4.006, 7.968, -6.988], [-4.009, 4.085, -6.993], [0.002, 4.017, -6.977], [-6.012, 4.013, -5.704], [2.012, 3.995, -5.702], [-2.006, 4.027, -5.702], [-2.006, 6.018, -4.14], [-6.018, 6.018, -4.14], [-2.006, 2.006, -4.14], [0.0, 6.018, -2.588], [-4.012, 6.018, -2.588], [0.0, 2.006, -2.588], [-4.012, 4.012, -1.294], [0.0, 0.0, -1.294], [0.0, 4.012, -1.294], [-6.018, 4.012, 0.0], [2.006, 4.012, 0.0], [-2.006, 4.012, 0.0], [-2.006, 6.018, 1.552], [-6.018, 6.018, 1.552], [-2.006, 2.006, 1.552], [0.0, 6.018, 3.104], [-4.012, 6.018, 3.104], [0.0, 2.006, 3.104], [-4.012, 4.012, 4.398], [0.0, 0.0, 4.398], [0.0, 4.012, 4.398], [-6.036, 3.998, 5.703], [2.007, 4.008, 5.694], [-1.988, 4.01, 5.702], [1.901, 2.002, 7.226], [-1.902, 2.001, 7.234], [-2.015, 6.009, 7.263], [-3.921, 2.026, 8.732], [-4.116, 5.958, 8.737], [0.006, 1.998, 8.959], [-4.019, 3.986, 10.042], [0.107, 4.144, 10.133], [-4.112, 7.868, 10.123], [-6.06, 3.181, 11.431], [-2.001, 4.79, 11.436], [2.026, 4.032, 11.585], [0.083, 1.998, 12.693], [-3.644, 2.165, 12.981], [-4.51, 5.715, 12.952], [-5.698, 8.329, 15.189]]}, "structure_relaxed_in_r2scan": {"lattice_angstrom": [[4.012, 4.012, 0.0], [-8.024, 4.012, 0.0], [-5.971, 1.96, 28.043]], "species": ["K", "K", "P", "P", "P", "In", "In", "In", "P", "P", "P", "Al", "Al", "Al", "P", "P", "P", "In", "In", "In", "P", "P", "P", "Al", "Al", "Al", "P", "P", "P", "In", "In", "In", "P", "P", "P", "Al", "Al", "Al", "P", "P", "P", "In", "In", "In", "P", "P", "P", "Al", "Al", "Al", "P", "P", "P", "K", "K", "K", "K"], "cartesian_positions_angstrom": [[-0.197, 1.617, -13.012], [-4.029, 6.03, -12.725], [-6.022, 4.013, -11.526], [1.146, 4.006, -11.374], [-1.154, 4.018, -11.372], [-1.89, 6.101, -9.866], [1.882, 1.923, -9.864], [-2.01, 2.006, -9.807], [-4.015, 6.018, -8.414], [-0.031, 1.95, -8.238], [-3.988, 2.062, -8.239], [-4.013, 7.963, -6.993], [-4.015, 4.072, -6.993], [-0.002, 4.012, -6.986], [-6.019, 4.012, -5.703], [2.006, 3.997, -5.704], [-2.009, 4.027, -5.704], [-2.006, 6.018, -4.14], [-6.018, 6.018, -4.14], [-2.006, 2.006, -4.14], [0.0, 6.018, -2.588], [-4.012, 6.018, -2.588], [0.0, 2.006, -2.588], [-4.012, 4.012, -1.294], [0.0, 0.0, -1.294], [0.0, 4.012, -1.294], [-6.018, 4.012, 0.0], [2.006, 4.012, 0.0], [-2.006, 4.012, 0.0], [-2.006, 6.018, 1.552], [-6.018, 6.018, 1.552], [-2.006, 2.006, 1.552], [0.0, 6.018, 3.104], [-4.012, 6.018, 3.104], [0.0, 2.006, 3.104], [-4.012, 4.012, 4.398], [0.0, 0.0, 4.398], [0.0, 4.012, 4.398], [-6.02, 4.006, 5.69], [2.008, 4.008, 5.689], [-2.005, 4.006, 5.69], [2.006, 2.0, 7.256], [-1.996, 2.0, 7.259], [-2.013, 6.01, 7.258], [-4.008, 1.994, 8.791], [-4.019, 5.995, 8.807], [0.007, 2.003, 8.809], [-4.013, 3.981, 10.118], [0.01, 4.016, 10.12], [-4.011, 8.009, 10.11], [-6.03, 3.925, 11.485], [-2.003, 3.993, 11.509], [2.026, 4.06, 11.486], [0.102, 2.034, 12.735], [-4.0, 1.985, 12.786], [-4.109, 5.954, 12.741], [-5.795, 8.368, 15.028]]}}, {"contact_face": "(110)", "contact_strains_percent": [6.2, 0.1], "area_angstrom2": 64.4, "formula": "Al16In17K13P37", "electron_barrier_eV": 1.43, "hole_barrier_eV": 0.8, "interface_energy_J_per_m2": -0.13, "rough_electron_barriers_at_the_semiconductors_upper_and_lower_faces_from_the_field_in_its_middle_eV": [1.59, 1.26], "k_mesh": [4, 4, 1], "largest_force_eV_per_angstrom": 0.08, "relaxation_settled": true, "thickest_mixed_layer_angstrom": 0.0, "contact_atoms": 13, "contact_atoms_over_3.6_angstrom_from_the_semiconductors": 5, "structure_from_the_learned_potential": {"lattice_angstrom": [[-8.024, 0.0, 0.0], [-4.012, -8.024, 0.0], [-3.408, -3.417, 37.278]], "species": ["K", "K", "K", "K", "P", "P", "P", "P", "In", "In", "In", "In", "P", "P", "P", "P", "Al", "Al", "Al", "Al", "P", "P", "P", "P", "In", "In", "In", "In", "P", "P", "P", "P", "Al", "Al", "Al", "Al", "P", "P", "P", "P", "In", "In", "In", "In", "P", "P", "P", "P", "Al", "Al", "Al", "Al", "P", "P", "P", "P", "In", "In", "In", "In", "P", "P", "P", "P", "Al", "Al", "Al", "Al", "P", "P", "P", "P", "P", "K", "K", "In", "K", "K", "K", "K", "K", "K", "K"], "cartesian_positions_angstrom": [[-3.996, -6.322, -13.256], [-4.009, -1.673, -13.261], [-8.028, -5.788, -12.463], [-8.021, -2.18, -12.526], [-6.014, -8.014, -11.51], [-6.015, 0.008, -11.503], [-5.144, -4.004, -11.33], [-2.875, -4.003, -11.331], [-5.855, -6.106, -9.843], [-10.192, -6.105, -9.84], [-5.86, -1.906, -9.847], [-2.161, -1.902, -9.849], [-8.022, -5.961, -8.425], [-8.023, -2.05, -8.424], [-4.013, -6.054, -8.14], [-4.009, -1.954, -8.148], [-8.02, -4.005, -7.059], [-8.022, -0.087, -6.993], [-8.022, -7.925, -6.996], [-4.009, -4.001, -6.925], [-1.973, -4.012, -5.691], [-6.045, -4.012, -5.691], [-10.027, -8.023, -5.691], [-6.017, -8.024, -5.691], [-10.03, -6.018, -4.14], [-6.018, -6.018, -4.14], [-6.018, -2.006, -4.14], [-2.006, -2.006, -4.14], [-8.024, -6.018, -2.588], [-4.012, -6.018, -2.588], [-4.012, -2.006, -2.588], [-8.024, -2.006, -2.588], [-8.024, -4.012, -1.294], [-4.012, -4.012, -1.294], [-8.024, -8.024, -1.294], [0.0, 0.0, -1.294], [-2.006, -4.012, 0.0], [-6.018, -4.012, 0.0], [-10.03, -8.024, 0.0], [-6.018, -8.024, 0.0], [-10.03, -6.018, 1.552], [-6.018, -6.018, 1.552], [-6.018, -2.006, 1.552], [-2.006, -2.006, 1.552], [-8.024, -6.018, 3.104], [-4.012, -6.018, 3.104], [-4.012, -2.006, 3.104], [-8.024, -2.006, 3.104], [-8.024, -4.012, 4.398], [-4.012, -4.012, 4.398], [-8.024, -8.024, 4.398], [0.0, 0.0, 4.398], [-2.003, -4.024, 5.692], [-6.02, -4.047, 5.684], [-10.031, -8.001, 5.685], [-6.015, -8.024, 5.692], [-6.037, -2.012, 7.189], [-2.001, -2.012, 7.243], [-10.025, -6.01, 7.286], [-6.014, -6.036, 7.285], [-4.045, -2.018, 8.731], [-8.006, -2.019, 8.757], [-4.008, -5.992, 8.854], [-8.019, -6.067, 8.854], [-7.952, -3.995, 10.093], [-7.951, -0.041, 10.09], [-4.097, -3.932, 10.115], [-4.099, -0.104, 10.114], [-1.979, -3.947, 11.373], [-1.979, -0.103, 11.371], [-6.044, -4.049, 11.522], [-6.046, 0.008, 11.524], [-1.481, -2.025, 12.337], [-4.027, -6.101, 12.896], [-8.026, -5.971, 12.898], [-7.049, -2.026, 13.029], [-4.157, -2.007, 13.15], [-5.893, -4.268, 16.337], [-9.901, -7.607, 16.364], [-1.386, -1.929, 15.693], [-6.395, -7.439, 19.529], [-6.488, -1.955, 20.164], [-10.427, -4.541, 19.742]]}, "structure_relaxed_in_r2scan": {"lattice_angstrom": [[-8.024, 0.0, 0.0], [-4.012, -8.024, 0.0], [-3.382, -3.423, 37.291]], "species": ["K", "K", "K", "K", "P", "P", "P", "P", "In", "In", "In", "In", "P", "P", "P", "P", "Al", "Al", "Al", "Al", "P", "P", "P", "P", "In", "In", "In", "In", "P", "P", "P", "P", "Al", "Al", "Al", "Al", "P", "P", "P", "P", "In", "In", "In", "In", "P", "P", "P", "P", "Al", "Al", "Al", "Al", "P", "P", "P", "P", "In", "In", "In", "In", "P", "P", "P", "P", "Al", "Al", "Al", "Al", "P", "P", "P", "P", "P", "K", "K", "In", "K", "K", "K", "K", "K", "K", "K"], "cartesian_positions_angstrom": [[-3.993, -6.317, -13.269], [-4.008, -1.69, -13.278], [-8.031, -5.778, -12.475], [-8.026, -2.201, -12.545], [-6.018, -8.015, -11.519], [-6.013, 0.001, -11.509], [-5.154, -4.01, -11.36], [-2.868, -4.006, -11.357], [-5.852, -6.096, -9.856], [-10.195, -6.098, -9.851], [-5.859, -1.926, -9.856], [-2.166, -1.918, -9.861], [-8.023, -5.971, -8.448], [-8.026, -2.047, -8.446], [-4.013, -6.062, -8.162], [-4.011, -1.954, -8.169], [-8.024, -4.01, -7.076], [-8.024, -0.088, -7.0], [-8.024, -7.932, -7.001], [-4.011, -4.006, -6.933], [-1.972, -4.011, -5.705], [-6.052, -4.01, -5.706], [-10.03, -8.023, -5.698], [-6.018, -8.023, -5.699], [-10.03, -6.018, -4.14], [-6.018, -6.018, -4.14], [-6.018, -2.006, -4.14], [-2.006, -2.006, -4.14], [-8.024, -6.018, -2.588], [-4.012, -6.018, -2.588], [-4.012, -2.006, -2.588], [-8.024, -2.006, -2.588], [-8.024, -4.012, -1.294], [-4.012, -4.012, -1.294], [-8.024, -8.024, -1.294], [0.0, 0.0, -1.294], [-2.006, -4.012, 0.0], [-6.018, -4.012, 0.0], [-10.03, -8.024, 0.0], [-6.018, -8.024, 0.0], [-10.03, -6.018, 1.552], [-6.018, -6.018, 1.552], [-6.018, -2.006, 1.552], [-2.006, -2.006, 1.552], [-8.024, -6.018, 3.104], [-4.012, -6.018, 3.104], [-4.012, -2.006, 3.104], [-8.024, -2.006, 3.104], [-8.024, -4.012, 4.398], [-4.012, -4.012, 4.398], [-8.024, -8.024, 4.398], [0.0, 0.0, 4.398], [-2.002, -4.026, 5.7], [-6.021, -4.039, 5.694], [-10.033, -8.003, 5.694], [-6.014, -8.015, 5.7], [-6.036, -2.01, 7.194], [-1.996, -2.01, 7.23], [-10.028, -6.012, 7.288], [-6.015, -6.031, 7.288], [-4.032, -2.014, 8.734], [-8.012, -2.012, 8.76], [-4.011, -5.987, 8.862], [-8.022, -6.062, 8.861], [-7.977, -3.998, 10.078], [-7.976, -0.029, 10.081], [-4.076, -3.927, 10.115], [-4.079, -0.1, 10.113], [-1.97, -3.935, 11.407], [-1.972, -0.099, 11.408], [-6.054, -4.058, 11.517], [-6.057, 0.035, 11.519], [-1.509, -2.017, 12.407], [-4.024, -6.066, 12.905], [-8.034, -5.978, 12.895], [-7.037, -2.012, 12.881], [-4.156, -1.99, 13.177], [-5.918, -4.186, 16.298], [-9.938, -7.665, 16.302], [-1.409, -2.099, 15.654], [-6.364, -7.404, 19.534], [-6.5, -1.919, 20.184], [-10.396, -4.581, 19.688]]}}, {"contact_face": "(100)", "contact_strains_percent": [6.2, 6.2], "area_angstrom2": 64.4, "formula": "Al16In16K13P37", "electron_barrier_eV": 0.68, "hole_barrier_eV": 1.55, "interface_energy_J_per_m2": -0.09, "rough_electron_barriers_at_the_semiconductors_upper_and_lower_faces_from_the_field_in_its_middle_eV": [1.05, 0.32], "k_mesh": [4, 4, 1], "largest_force_eV_per_angstrom": 0.112, "relaxation_settled": true, "thickest_mixed_layer_angstrom": 1.2, "contact_atoms": 13, "contact_atoms_over_3.6_angstrom_from_the_semiconductors": 3, "structure_from_the_learned_potential": {"lattice_angstrom": [[8.024, 0.0, 0.0], [0.0, 8.024, 0.0], [4.903, 0.33, 35.86]], "species": ["K", "K", "K", "K", "P", "P", "P", "P", "In", "In", "In", "In", "P", "P", "P", "P", "Al", "Al", "Al", "Al", "P", "P", "P", "P", "In", "In", "In", "In", "P", "P", "P", "P", "Al", "Al", "Al", "Al", "P", "P", "P", "P", "In", "In", "In", "In", "P", "P", "P", "P", "Al", "Al", "Al", "Al", "P", "P", "P", "P", "In", "In", "In", "In", "P", "P", "P", "P", "Al", "Al", "Al", "Al", "P", "P", "P", "P", "K", "K", "K", "K", "P", "K", "K", "K", "K", "K"], "cartesian_positions_angstrom": [[4.101, 6.057, -13.734], [3.994, 2.008, -13.746], [7.957, 1.796, -12.503], [0.036, 5.74, -12.51], [5.16, 0.018, -11.38], [5.169, 4.016, -11.385], [2.882, 4.022, -11.399], [2.873, 8.029, -11.393], [2.241, 2.02, -9.84], [5.793, 6.035, -9.828], [5.779, 2.022, -9.805], [2.253, 6.031, -9.825], [0.005, 2.01, -8.548], [8.034, 6.018, -8.551], [3.999, 2.014, -8.07], [4.024, 6.026, -8.074], [0.005, 4.016, -7.122], [0.006, 8.025, -7.124], [4.015, 4.022, -6.848], [4.014, 0.007, -6.847], [6.086, 0.0, -5.708], [6.085, 4.011, -5.707], [1.945, -0.001, -5.706], [1.947, 4.013, -5.706], [6.018, 6.018, -4.14], [6.018, 2.006, -4.14], [2.006, 6.018, -4.14], [2.006, 2.006, -4.14], [0.0, 6.018, -2.588], [0.0, 2.006, -2.588], [4.012, 6.018, -2.588], [4.012, 2.006, -2.588], [0.0, 0.0, -1.294], [8.024, 4.012, -1.294], [4.012, 8.024, -1.294], [4.012, 4.012, -1.294], [6.018, 0.0, 0.0], [6.018, 4.012, 0.0], [2.006, 0.0, 0.0], [2.006, 4.012, 0.0], [6.018, 6.018, 1.552], [6.018, 2.006, 1.552], [2.006, 6.018, 1.552], [2.006, 2.006, 1.552], [0.0, 6.018, 3.104], [0.0, 2.006, 3.104], [4.012, 6.018, 3.104], [4.012, 2.006, 3.104], [0.0, 0.0, 4.398], [8.024, 4.012, 4.398], [4.012, 8.024, 4.398], [4.012, 4.012, 4.398], [6.018, 0.098, 5.69], [6.019, 3.9, 5.678], [2.006, 0.027, 5.706], [2.005, 3.974, 5.702], [6.02, 6.004, 7.007], [2.001, 6.012, 7.201], [2.004, 2.003, 7.331], [6.015, 2.01, 7.436], [4.105, 6.008, 8.594], [7.929, 6.002, 8.606], [3.95, 2.001, 9.012], [0.058, 1.991, 9.014], [8.004, 4.192, 10.096], [4.041, 4.21, 10.094], [4.146, 7.802, 10.12], [7.868, 7.802, 10.126], [2.008, 7.186, 11.281], [2.01, 4.859, 11.332], [6.023, 4.17, 11.528], [5.995, 7.899, 11.602], [3.708, 2.022, 12.449], [0.28, 1.985, 12.502], [7.945, 6.098, 13.319], [4.014, 6.004, 13.481], [6.025, 3.692, 13.663], [5.818, 0.907, 15.086], [7.107, 4.409, 16.642], [1.676, 0.314, 17.371], [5.645, 0.159, 19.434], [3.363, 4.24, 18.746]]}, "structure_relaxed_in_r2scan": {"lattice_angstrom": [[8.024, 0.0, 0.0], [0.0, 8.024, 0.0], [4.72, 0.378, 35.73]], "species": ["K", "K", "K", "K", "P", "P", "P", "P", "In", "In", "In", "In", "P", "P", "P", "P", "Al", "Al", "Al", "Al", "P", "P", "P", "P", "In", "In", "In", "In", "P", "P", "P", "P", "Al", "Al", "Al", "Al", "P", "P", "P", "P", "In", "In", "In", "In", "P", "P", "P", "P", "Al", "Al", "Al", "Al", "P", "P", "P", "P", "In", "In", "In", "In", "P", "P", "P", "P", "Al", "Al", "Al", "Al", "P", "P", "P", "P", "K", "K", "K", "K", "P", "K", "K", "K", "K", "K"], "cartesian_positions_angstrom": [[4.09, 6.023, -13.796], [3.928, 2.056, -13.798], [7.94, 1.751, -12.605], [0.035, 5.713, -12.614], [5.171, 0.017, -11.372], [5.173, 4.012, -11.367], [2.856, 4.026, -11.366], [2.85, 8.029, -11.387], [2.227, 2.012, -9.85], [5.794, 6.034, -9.846], [5.784, 2.014, -9.82], [2.235, 6.037, -9.835], [-0.001, 2.011, -8.527], [8.024, 6.02, -8.528], [3.996, 2.009, -8.082], [4.017, 6.023, -8.087], [0.001, 4.015, -7.128], [0.0, 8.026, -7.131], [4.011, 4.016, -6.863], [4.012, 0.003, -6.862], [6.079, 0.002, -5.702], [6.078, 4.012, -5.702], [1.945, 0.0, -5.701], [1.945, 4.014, -5.7], [6.018, 6.018, -4.14], [6.018, 2.006, -4.14], [2.006, 6.018, -4.14], [2.006, 2.006, -4.14], [0.0, 6.018, -2.588], [0.0, 2.006, -2.588], [4.012, 6.018, -2.588], [4.012, 2.006, -2.588], [0.0, 0.0, -1.294], [8.024, 4.012, -1.294], [4.012, 8.024, -1.294], [4.012, 4.012, -1.294], [6.018, 0.0, 0.0], [6.018, 4.012, 0.0], [2.006, 0.0, 0.0], [2.006, 4.012, 0.0], [6.018, 6.018, 1.552], [6.018, 2.006, 1.552], [2.006, 6.018, 1.552], [2.006, 2.006, 1.552], [0.0, 6.018, 3.104], [0.0, 2.006, 3.104], [4.012, 6.018, 3.104], [4.012, 2.006, 3.104], [0.0, 0.0, 4.398], [8.024, 4.012, 4.398], [4.012, 8.024, 4.398], [4.012, 4.012, 4.398], [6.018, 0.108, 5.692], [6.018, 3.896, 5.679], [2.006, 0.029, 5.7], [2.005, 3.976, 5.699], [6.019, 6.007, 7.014], [2.002, 6.013, 7.21], [2.003, 2.002, 7.339], [6.016, 2.013, 7.461], [4.103, 6.013, 8.596], [7.929, 6.011, 8.603], [3.944, 2.003, 9.0], [0.062, 1.999, 9.002], [7.986, 4.206, 10.101], [4.052, 4.214, 10.098], [4.151, 7.809, 10.117], [7.857, 7.81, 10.122], [2.003, 7.195, 11.271], [2.006, 4.865, 11.31], [6.023, 4.184, 11.538], [5.994, 7.921, 11.58], [3.723, 2.033, 12.463], [0.27, 1.991, 12.511], [7.951, 6.113, 13.362], [3.997, 6.011, 13.495], [6.036, 3.705, 13.679], [5.784, 0.908, 15.098], [7.191, 4.326, 16.805], [1.692, 0.303, 17.425], [5.628, 0.146, 19.295], [3.385, 4.252, 18.657]]}}], "notes_on_the_results": {"why_null": "In cell 1 the contact is so thin that every atom of it touches the semiconductor, so perhaps no metal is left, though that needn't change its barrier.", "notes": ["in cells 1, 2 and 3 the two interfaces together are rich in the semiconductor's anions, as the search could choose among a face's endings and add atoms; a real contact with fewer to draw on could have another barrier", "a negative interface energy may mean that the two crystals gain by reacting, or may come from where a free chemical potential was put in its range. The barrier is that of the arrangements found, and another search could give a different one", "the search could add or remove atoms at the chemical potentials given, as if from a reservoir, and the interface energy includes what that gained; had the two crystals been their only source, with pure elements left over or the alloy's proportions shifted, the same cells would give 0.06 J/m², or less if those elements reacted in turn", "in cells 1 and 3 the thin contact has sheared, changed its structure or lost its order, as most atoms in its middle have left its crystal's sites, and the interface energy includes what that gained", "in cell 1 every atom of the thin contact touches the semiconductor, so the barrier there is no metal's", "along (001) this ordered alloy is a stack of pure planes, and the search tried only three of each face's four endings, so which parent compound's layer meets the contact, and a surplus of up to a plane, may come from that limit or from only a slight preference"]}, "run_times": ["structure search with the learned potential PET-MAD, 3 runs (57 to 83 atoms): 224 to 458 s each on 16 vCPUs (AMD EPYC, Intel Xeon).", "r²SCAN relaxation in our DFT code, 3 runs (57 to 83 atoms): 59 to 95 s each on 16 vCPUs (AMD EPYC).", "r²SCAN single point in our DFT code (57 atoms): 73 s on 16 vCPUs (AMD EPYC).", "r²SCAN single point in our DFT code, 2 runs (82 to 83 atoms): 73 to 196 s each on 16 vCPUs (AMD EPYC, Intel Xeon)."]}